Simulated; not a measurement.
{"formula": "Bi12TiO20", "space_group": "I23", "property": "the gap's shift by zero-point motion and by warming, and its slope", "method": {"name": "the gap with temperature, starting from the crystal as relaxed in r²SCAN", "program": "VASP 6.6.1; our DFT code; the learned potential PET-OMAD; the learned potential PET-MAD", "settings": {"functional": "r2SCAN"}, "run_in": "r²SCAN", "by_quantity": ["band gap: r²SCAN's gap plus its shift to 300 K, by r²SCAN's harmonic phonons, and in part a learned potential's expansion of a structure that it relaxed and DFT didn't", "slope of the gap with temperature, zero-point shift of the gap: r²SCAN's harmonic phonons, and in part a learned potential's expansion of a structure that it relaxed and DFT didn't"], "in_general": "Second-order perturbation theory (Allen, Heine and Cardona, non-adiabatic) shifts the ground state's band edges by PBEsol's or r²SCAN's harmonic phonons, corrected for long polar waves. Thermal expansion comes from a learned potential, which relaxes the crystal itself, and its effect from the ground state's method. Anharmonicity, spin–orbit coupling and excitons are omitted. PBE's zero-point shifts mostly lie within 25% of measured ones (Miglio and others, 2020), and slopes are usually too gentle. A run that names no functional takes r²SCAN where the tool allows that for the crystal, and otherwise PBEsol. In our tests on 15 crystals, r²SCAN's zero-point shifts were 40% over measured ones at the median. PBEsol's shifts are ABINIT's or Quantum ESPRESSO 7.5's, with our own pseudopotentials. r²SCAN's are VASP's, from displaced supercells. Our scripts join the sums and work out α, the expansion, supercells' force constants and, outside ABINIT, the longest waves."}, "values": {"zero-point_shift_of_the_gap_with_r²SCAN's_phonons_in_meV": -266, "shift_of_the_gap_at_300_K_from_the_static_crystal's_with_r²SCAN's_phonons_in_meV": -347, "change_of_the_gap_with_temperature_near_300_K_with_r²SCAN's_phonons_in_meV/K": -0.491, "change_of_the_gap_with_temperature_near_300_K_at_a_fixed_lattice_with_r²SCAN's_phonons_in_meV/K": -0.584, "zero-point_shift_of_the_gap_at_a_fixed_lattice_with_r²SCAN's_phonons_in_meV": -279, "shift_of_the_gap_at_300_K_at_a_fixed_lattice_with_r²SCAN's_phonons_in_meV": -382, "band_gap_at_300_K_with_r²SCAN's_phonons_in_eV": 2.52, "Fröhlich_coupling_α_of_the_more_strongly_coupled_carrier_with_r²SCAN's_phonons": 2.8}, "structure": {"cell": {"a": 10.217}, "sites": [["Bi", "24f", 0.0159, 0.1769, 0.3189], ["Ti", "2a", 0, 0, 0], ["O", "8c", 0.1932, 0.1932, 0.1932], ["O", "8c", 0.3967, 0.3967, 0.3967], ["O", "24f", 0.0125, 0.3667, 0.7478]], "relaxed_in": "r²SCAN", "starting_structure": "a calculated one from the Materials Project"}, "notes_on_the_results": {"notes": ["The gap with temperature, by the non-adiabatic theory of Allen, Heine and Cardona in VASP, with r²SCAN's electrons and harmonic phonons in the ground state's own cell. Between the ground state's band edges this calculation has a gap of 2.82 eV.", "At a fixed lattice, zero-point motion moves the valence edge (at Γ) by +152 meV and the conduction edge (at H) by −127, and so the gap by −279. At 300 K these are +221, −161 and −382 meV.", "For comparison, the long-range field of polar phonons alone would bind a hole by 131 meV (α = 2.8, with ⟨√m⟩² = 1.1 electron masses), and an electron by 108 meV (α = 2.3, with ⟨√m⟩² = 0.75 electron masses). That is Fröhlich's αħω, with ε∞ = 5.7, ε₀ = 38.6 and a mean polar phonon of 46 meV. The Born charges and ε∞ are by perturbation theory in our DFT code, with r²SCAN.", "The phonons' mean energy is 33 meV. The atoms' root mean square displacements along one axis at 0 and 300 K are, in pm: O 6.3 and 11.1; Ti 4.1 and 8.2; Bi 3.3 and 9.6.", "The thermal expansion is by the quasi-harmonic approximation to first order, in the learned potential PET-OMAD, on a structure that the potential relaxed and DFT didn't. Put on the ground state's own cell, it changes the volume by +0.58% at 0 K and +1.54% at 300 K. In r²SCAN that moves the gap by +13 and +35 meV, with a slope of +0.094 meV/K near 300 K. A second learned potential, PET-MAD, gives its own expansion, likewise of a structure that it relaxed, by which the gap in r²SCAN moves by +13 and +38 meV, with a slope of +0.099 meV/K. Such potentials' expansions are typically 10 to 20% off measurement.", "In all, the gap lies −266 meV from the static crystal's at 0 K, and −347 meV at 300 K. Near 300 K it changes by −0.491 meV/K: −0.584 by vibrations and +0.094 by expansion. With r²SCAN's static gap of 2.86 eV, that leaves 2.52 eV at 300 K.", "The phonons were calculated in one supercell, of 66 atoms and with one wave vector for its electrons, and interpolated to a mesh of 8×8×8, with a correction for longer polar waves. Halving that mesh moves the shifts at 0 and 300 K by 34 and 13 meV, and the slope by 0.09 meV/K. The sum's broadening, of 20 meV, makes the polar phonons' part of the slope a tenth or two too steep. The interpolation has the atoms' dipoles but not their quadrupoles, which overstates the piezoelectric coupling to sound, and can steepen the gap's fall by a few hundredths of a meV/K. Spin–orbit coupling is left out, which with Bi can change an edge and its shift."], "on_the_method": {"caveats": ["A second learned potential, PET-MAD, gives its own expansion, likewise of a structure that it relaxed, by which the gap in r²SCAN moves by +13 and +38 meV, with a slope of +0.099 meV/K. Such potentials' expansions are typically 10 to 20% off measurement."]}}, "run_times": {"this_calculation": ["Our DFT code, r²SCAN single point (33 atoms, 3×3×3 k-mesh): 15 s on 4 vCPUs (AMD EPYC).", "Our DFT code, r²SCAN single point, 7 runs (33 atoms, 5×5×5 k-mesh): 11 to 18 s each on 16 vCPUs (AMD EPYC), summing to 95 s.", "Our DFT code, r²SCAN DFPT permittivity and Born charges with their ground state (33 atoms, 3×3×3 k-mesh, 4×4×4 k-mesh for the field's response in a reduced basis): 75 s on one H100 GPU.", "The learned potential PET-OMAD, relaxation, and quasi-harmonic phonons in supercells (33-atom unit cell): 84 s on 16 vCPUs (Intel Xeon).", "Our DFT code, r²SCAN single point with band energies, 7 runs (33 atoms, 3×3×3 k-mesh, bands at 9 k-points): 11 to 20 s each on 16 vCPUs, summing to 1.7 min.", "The learned potential PET-MAD, relaxation, and quasi-harmonic phonons in supercells (33-atom unit cell): 2.0 min on 16 vCPUs (Intel Xeon)."]}}